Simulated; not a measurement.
{"title": "HF breaking the Si–O back bond of (*NH)(*O)₂SiF, with H₂O as the proton's relay, on α-cristobalite SiO₂(101) with 4.9 single silanols per nm²", "sort": "cleavage of a back bond", "process": "chemical etching, by neutral molecules or atoms in a vacuum, with no ions, light or solvent", "equation": "(*NH)(*O)₂SiF + HF(g) + H₂O(g) → (*NH)(*O)SiF₂ + *OH + H₂O(g)", "notation": "A star marks an atom that is bound to the rest of the solid, a dot a dangling bond, and (g) one molecule or atom in the gas.", "surface": "α-cristobalite SiO₂(101) with 4.9 single silanols per nm². NH took the place of one of the O atoms that bind the reacting atom to the solid. On the reacting Si atom, F took the place of OH.", "molecules": ["HF, hydrogen fluoride", "H₂O, water"], "series": [{"series": "A molecule breaks one of a surface atom's bonds (the etchant: HF; the surface: α-cristobalite SiO₂(101) with 4.9 single silanols per nm²; the site: 1; the bond: to *O (a back bond); the atom's end groups: F; the atom's bonds to the solid: 3; the atom's replaced neighbours: 1 NH)", "what_changes": "the proton's relay", "here": "H₂O"}, {"series": "A molecule breaks one of a surface atom's bonds (the etchant: HF; the proton's relay: H₂O; the surface: α-cristobalite SiO₂(101) with 4.9 single silanols per nm²; the site: 1; the atom's end groups: F; the atom's bonds to the solid: 3; the atom's replaced neighbours: 1 NH; the kind of bond: one to the solid)", "what_changes": "the bond", "here": "to *O (a back bond)"}, {"series": "A molecule breaks one of a surface atom's bonds (the etchant: HF; the proton's relay: H₂O; the surface: α-cristobalite SiO₂(101) with 4.9 single silanols per nm²; the site: 1; the atom's end groups: F; the atom's bonds to the solid: 3; the kind of bond: one to the solid)", "what_changes": "the atom's replaced neighbours, and where an atom has unlike bonds the one that breaks", "here": "1 NH, bond to *O (a back bond)"}], "method": {"slab": "The slab was cut from the bulk crystal, with two sheets of tetrahedra. Its lowest layers are held at the bulk's places, and their cut bonds are capped with H. Its top was annealed with the learned potential PET-MAD-S 1.6, and r²SCAN+rVV10 then chose among several forms. For this record DFT relaxed all but the 40 held atoms of the slab's 112 (Si₃₂NH₁₆O₆₂F), in a periodic cell of 12.86 by 12.86 Å at 99° (1.63 nm²) that is 25 Å high. The cell's sides and the held atoms' places were set beforehand, with our DFT code, another plane-wave PAW code.", "dft": "Plane-wave PAW DFT in VASP 6.6.1, with a cutoff of 500 eV, the Γ point alone, Gaussian smearing of 0.01 eV and a dipole correction. Each gas is one molecule in a box, at the same cutoff. The PAW datasets are VASP's F_GW_new, H_GW, N_GW_new, O_GW_new and Si, whose projectors are applied in real space on slabs. Structures were converged on r²SCAN+rVV10's own forces, to 0.03 eV/Å unless a doubt says otherwise, by our optimiser, in which a learned potential only chooses the next point. Each energy is then a single point from a fresh start, with its total moment held at a whole number. Where a closed shell on a slab had orbitals that polarise easily, or a narrow gap, a start with opposed moments was tried too, and a triplet if that won, if the gap was narrow or, in r²SCAN+rVV10, if one atom had filled and empty levels close together. A molecule with a small gap was tried at other total moments. Other methods began from r²SCAN+rVV10's moments, and on a slab kept an open shell's total. The lowest state is given, and that search can miss a lower one. The values in HSE06-D3(BJ), rev-vdW-DF2 and RPBE are such single points on r²SCAN+rVV10's structures, and not those methods' own minima or saddles. RPBE has no dispersion term, so can put a state that dispersion binds, as it does a large adsorbed molecule, far too high. Short launches in RPBE start each run, seed its spins, and print the charges of r²SCAN+rVV10's orbitals, which they then hold still. Their energies and forces, of which VASP can warn, aren't used. HSE06's exact exchange is on VASP's coarser grid (PRECFOCK = Fast), which by an estimate puts about 1% of such cases off by 0.02 to 0.05 eV, or over 10% of a small value.", "search": "Paths were searched with the potential PET-MAD (PET-MAD-S 1.6, learned from r²SCAN without spin), with D3(BJ) added. From 2 choices of reacting atoms it relaxed 176 poses with the bonds half made, tried to climb from 26 of them to saddles, and drove the bonds from 16 other starts, and found 30 paths, repeats included. 6 of the lowest paths were then tried in DFT. The record gives one that runs downhill from the gas if there is one, and otherwise the lowest, preferring those without side reactions. Each saddle has a negative curvature in DFT, and was followed down on both sides. A lower path, or another reaction altogether, may exist. Any barrier between the gas and the path's start wasn't searched for in DFT. Beside those counts, a second search from 39 new starts, with another learned potential, offered DFT two further paths. The path that is given came from it. The lowest product was also sought by a second search, from new starts. Adsorbed forms were then sought again, by 236 relaxations on PET-MAD, this time also keeping those in which a proton passes to a base. DFT relaxed 2 of the new forms, which gave the adsorbed complex.", "clusters": "A value “on a cluster” is the slab's in HSE06-D3(BJ), plus the named method's less HSE06-D3(BJ)'s on H9F2NO3Si2, which is cut from each structure around the reacting atoms, with H on its 5 cut bonds. A gas is its own cluster. Those runs are PySCF's, all-electron and scalar-relativistic (X2C), with density fitting and no counterpoise correction. The functionals are in x2c-TZVPPall with added diffuse functions, and the VV10 and rVV10 terms are evaluated on densities that were converged without them. CCSD(T) is on restricted Hartree–Fock orbitals in x2c-TZVPPall, with a frozen core, and without the empty natural orbitals that MP2 and HSE06 hardly fill. MP2 adds those orbitals and the step to x2c-QZVPPall with diffuse functions, without extrapolating. Whatever the cluster leaves out, such as most of a molecule's binding by dispersion, stays the hybrid's. As a test of the cut, the change from r²SCAN+rVV10 to HSE06-D3(BJ) in the barrier differs by 0.01 eV between cluster and slab, or 1% of that value. In six steps of deposition, ωB97M-V's values on a cluster lay a mean 0.07 eV (6%) from its values on the whole slab in our DFT code, mostly binding more, and 0.19 eV (25%) for one adsorption.", "zero_point_terms": "They are harmonic, from the vibrations of 12 atoms at and around the reacting bonds, with all the others held. DFT's are from central differences of 0.03 Å, which soften the turning of an X–H, so that a free H₂'s or HF's reads up to about 200i cm⁻¹. "}, "known_errors": ["Where 17 saddles from the same search were set against experiments, mostly for small molecules on silicon and metals, r²SCAN+rVV10's energy from the gas was off by 0.38 eV on average (70% of their mean size), and too low in 16. Against seven measured activation energies of eliminations from silanes, halodisilanes and germanes in the gas, r²SCAN+rVV10 with zero-point terms was off by 0.18 eV on average (8%), and missed our mark on the changes between like reactions (0.28 eV off, or about 100% of their mean size). On those molecules ωB97M-V (7%) and CCSD(T) (5%) met our marks. The highest step of one atom's removal didn't predict the measured activation energies of eight whole etches of Si and SiO₂, and missed our mark. Three of those, all by halogens or their atoms, had a stage for which no path to a stable product was found, and the other five were off by 0.8 eV on average (about 80%). These checks, and any counts of repeated searches, are from calculations in our DFT code, another code. The quickest 26 of 28 steps that were searched afresh in both codes had the same sort of outcome, though in one a search found only a part of the path. Their r²SCAN+rVV10 barriers and other energies differed by a mean 0.018 eV (under 2%), and by at most 0.05 eV but for two reaction energies (0.13 and 0.28 eV), whose searches probably found different products. The other 2 weren't compared.", "In a random 44 steps with a whole barrier, a harder search from another seed moved that by a mean 0.04 eV (3%), and lowered no highest saddle by over 0.05 eV, but in two it found only a barrier 0.3 or 0.5 eV (5 or 48%) higher. Of eight with a partial or stray path, it lowered one by 1.05 eV (75% of those barriers' mean). Of 11 with no barrier, it gave a saddle in one. ", "Energies are electronic ones, extrapolated to no smearing, with no zero-point, thermal or entropy terms and no spin–orbit coupling. They hold for this slab and coverage, and the slab's size wasn't varied for this case.", "A lower adsorbed form may still lie nearby. "], "reacting_bonds": {"mechanism_searched": "The reacting Si atom gains F, and the O atom from which it parts gains H. The proton goes by way of H₂O, which takes it and gives up one of its own.", "site_and_mechanism": "by a relay", "bonds_to_form": ["Si81–F113", "O115–H114", "O78–H116"], "bonds_to_break": ["F113–H114", "O115–H116", "Si81–O78"]}, "outcome": "Two saddles were found on the path. The step's largest rise is from the adsorbed complex to the products apart.", "values": [{"quantity": "barrier", "definition": "The energy of saddle 2 less that of the adsorbed complex. It's the path's largest rise from a minimum to a later saddle. The path itself starts 0.37 eV above the latter, and no barrier between those two was calculated. Each method takes its own largest such value, among the sound states that it calculated, so in CCSD(T) on a cluster, HSE06-D3(BJ), RPBE and ωB97M-V on a cluster it's from the adsorbed complex to saddle 1.", "eV": {"r²SCAN+rVV10": 1.25, "CCSD(T) on a cluster": 1.42, "HSE06-D3(BJ)": 1.38, "rev-vdW-DF2": 1.25, "RPBE": 1.65, "ωB97M-V on a cluster": 1.35}, "agreement": "The slab's 3 methods with dispersion span 0.13 eV, or 10% of r²SCAN+rVV10's value.", "zero_point_term_to_add_eV": {"r²SCAN+rVV10": 0.05}}, {"quantity": "saddle's energy from the gas", "definition": "The energy of saddle 2 less that of the reactants apart. It's negative where the saddle lies below the gas's level. Each method takes its own largest such value, among the sound states that it calculated, so in CCSD(T) on a cluster, HSE06-D3(BJ), RPBE and ωB97M-V on a cluster it's from the reactants apart to saddle 1.", "eV": {"r²SCAN+rVV10": -0.11, "CCSD(T) on a cluster": 0.26, "HSE06-D3(BJ)": 0.1, "rev-vdW-DF2": -0.01, "RPBE": 0.89, "ωB97M-V on a cluster": 0.12}, "agreement": "The slab's 3 methods with dispersion disagree on the sign, and span 0.21 eV, or 191% of r²SCAN+rVV10's value. RPBE, without dispersion, has the opposite sign to r²SCAN+rVV10. CCSD(T) on a cluster has the opposite sign to r²SCAN+rVV10. ωB97M-V on a cluster has the opposite sign to r²SCAN+rVV10.", "zero_point_term_to_add_eV": {"r²SCAN+rVV10": 0.23}}, {"quantity": "reverse barrier", "definition": "The energy of saddle 2 less that of the path's end. It's the largest such rise on the way back from the path's end. Each method takes its own largest such value, among the sound states that it calculated, so in CCSD(T) on a cluster, HSE06-D3(BJ), RPBE and ωB97M-V on a cluster it's from the path's end to saddle 1.", "eV": {"r²SCAN+rVV10": 0.46, "CCSD(T) on a cluster": 0.67, "HSE06-D3(BJ)": 0.53, "rev-vdW-DF2": 0.42, "RPBE": 0.75, "ωB97M-V on a cluster": 0.59}, "agreement": "The slab's 3 methods with dispersion span 0.11 eV, or 24% of r²SCAN+rVV10's value.", "zero_point_term_to_add_eV": {"r²SCAN+rVV10": 0.02}}, {"quantity": "largest rise", "definition": "Each method's own largest rise from one state to a later one, between the reactants and the products, among the states that it calculated. In r²SCAN+rVV10 it's from the adsorbed complex to the products apart. In r²SCAN+rVV10 its surface after the step lies 0.57 eV above the lowest product found, so a better way to the gas may need up to that much less.", "eV": {"r²SCAN+rVV10": 1.51, "CCSD(T) on a cluster": 1.44, "HSE06-D3(BJ)": 1.55, "rev-vdW-DF2": 1.51, "RPBE": 1.65, "ωB97M-V on a cluster": 1.46}, "agreement": "The slab's 3 methods with dispersion span 0.04 eV, or 3% of r²SCAN+rVV10's value.", "zero_point_term_to_add_eV": {"r²SCAN+rVV10": -0.1}}, {"quantity": "adsorption energy", "definition": "The energy of the adsorbed complex less that of the reactants apart. It's negative where the gas binds, before it reacts. Only places near the reacting sites were searched.", "eV": {"r²SCAN+rVV10": -1.37, "CCSD(T) on a cluster": -1.16, "HSE06-D3(BJ)": -1.28, "rev-vdW-DF2": -1.26, "RPBE": -0.77, "ωB97M-V on a cluster": -1.23}, "agreement": "The slab's 3 methods with dispersion agree on the sign, and span 0.11 eV, or 8% of r²SCAN+rVV10's value. RPBE, without dispersion, has the same sign as r²SCAN+rVV10.", "zero_point_term_to_add_eV": {"r²SCAN+rVV10": 0.19}}, {"quantity": "reaction energy", "definition": "The energy of the products apart less that of the reactants apart. It's negative where the step releases energy. The surface after was relaxed from this path's end, and may not be in its lowest form.", "eV": {"r²SCAN+rVV10": 0.15, "CCSD(T) on a cluster": 0.28, "HSE06-D3(BJ)": 0.26, "rev-vdW-DF2": 0.25, "RPBE": 0.48, "ωB97M-V on a cluster": 0.23}, "agreement": "The slab's 3 methods with dispersion agree on the sign, and span 0.11 eV, or 73% of r²SCAN+rVV10's value. RPBE, without dispersion, has the same sign as r²SCAN+rVV10.", "zero_point_term_to_add_eV": {"r²SCAN+rVV10": 0.09}}, {"quantity": "reaction energy to the lowest product found", "definition": "The same equation's energy, to the lowest product of a separate search over sites and conformers, which a learned potential proposed and DFT relaxed. No path to that product was calculated. This case's series take this value. Its route or site: by a relay. In it O57 is bonded to H116 and Si53; Si81 is bonded to F112, F113, O78 and N85; F113 is bonded to Si81; H116 is bonded to O57.", "eV": {"r²SCAN+rVV10": -0.42, "HSE06-D3(BJ)": -0.28, "rev-vdW-DF2": -0.33, "RPBE": -0.05}, "agreement": "The slab's 3 methods with dispersion agree on the sign, and span 0.14 eV, or 33% of r²SCAN+rVV10's value. RPBE, without dispersion, has the same sign as r²SCAN+rVV10."}, {"quantity": "reaction energy before anything leaves", "definition": "The energy of the path's end less that of the reactants apart.", "eV": {"r²SCAN+rVV10": -0.58, "CCSD(T) on a cluster": -0.41, "HSE06-D3(BJ)": -0.43, "rev-vdW-DF2": -0.42, "RPBE": 0.13, "ωB97M-V on a cluster": -0.47}, "agreement": "The slab's 3 methods with dispersion agree on the sign, and span 0.16 eV, or 28% of r²SCAN+rVV10's value. RPBE, without dispersion, has the opposite sign to r²SCAN+rVV10.", "zero_point_term_to_add_eV": {"r²SCAN+rVV10": 0.21}}, {"quantity": "desorption energy of what leaves", "definition": "The energy of the products apart less that of the path's end. It includes the surface's relaxation afterwards, and no barrier to it was searched for. In r²SCAN+rVV10 its surface after the step lies 0.57 eV above the lowest product found, so a better way to the gas may need up to that much less.", "eV": {"r²SCAN+rVV10": 0.72, "CCSD(T) on a cluster": 0.69, "HSE06-D3(BJ)": 0.69, "rev-vdW-DF2": 0.67, "RPBE": 0.35, "ωB97M-V on a cluster": 0.7}, "agreement": "The slab's 3 methods with dispersion agree on the sign, and span 0.05 eV, or 7% of r²SCAN+rVV10's value. RPBE, without dispersion, has the same sign as r²SCAN+rVV10.", "zero_point_term_to_add_eV": {"r²SCAN+rVV10": -0.12}}], "rate_constants": {"about": "log₁₀ of rates in s⁻¹ over one saddle at one site, by harmonic transition-state theory. Each takes its method's energies, and r²SCAN+rVV10's quantum vibrations of the atoms that the zero-point terms cover, with those under 50 cm⁻¹ raised to that. The spread is that of the methods with dispersion. It isn't the whole error, since tunnelling, other paths, anharmonic motion and the other atoms' entropy are left out. None is given where a barrier is too low for the theory, or from a molecule that the method binds by under 3kT. They haven't been checked against measurements, and aren't rates of growth or etching.", "tables": [{"of": "From the adsorbed complex over saddle 2. The molecule can desorb instead, so this doesn't rank gases by how readily they react. The products lie above this saddle, so the whole step can be far slower. In CCSD(T) on a cluster, HSE06-D3(BJ), RPBE and ωB97M-V on a cluster another of the path's rises is larger, so there the step can be slower than this.", "rates": [{"celsius": 25, "log10_per_second": {"r²SCAN+rVV10": -10.5, "CCSD(T) on a cluster": -11.2, "HSE06-D3(BJ)": -12.1, "rev-vdW-DF2": -10.5, "RPBE": -14.6, "ωB97M-V on a cluster": -10.3}, "spread_in_decades": 1.8}, {"celsius": 250, "log10_per_second": {"r²SCAN+rVV10": -1.1, "CCSD(T) on a cluster": -1.5, "HSE06-D3(BJ)": -2.0, "rev-vdW-DF2": -1.1, "RPBE": -3.5, "ωB97M-V on a cluster": -1.0}, "spread_in_decades": 1.0}, {"celsius": 600, "log10_per_second": {"r²SCAN+rVV10": 3.9, "CCSD(T) on a cluster": 3.7, "HSE06-D3(BJ)": 3.4, "rev-vdW-DF2": 3.9, "RPBE": 2.5, "ωB97M-V on a cluster": 4.0}, "spread_in_decades": 0.6}]}, {"of": "Backwards from the path's end over saddle 2. The molecule can desorb instead, so this doesn't rank gases by how readily they react. In CCSD(T) on a cluster, HSE06-D3(BJ), RPBE and ωB97M-V on a cluster another of the path's rises is larger, so there the step can be slower than this.", "rates": [{"celsius": 25, "log10_per_second": {"r²SCAN+rVV10": 3.9, "CCSD(T) on a cluster": 2.5, "HSE06-D3(BJ)": 3.3, "rev-vdW-DF2": 4.6, "RPBE": 1.5, "ωB97M-V on a cluster": 3.5}, "spread_in_decades": 2.1}, {"celsius": 250, "log10_per_second": {"r²SCAN+rVV10": 7.2, "CCSD(T) on a cluster": 6.5, "HSE06-D3(BJ)": 6.9, "rev-vdW-DF2": 7.7, "RPBE": 5.9, "ωB97M-V on a cluster": 7.1}, "spread_in_decades": 1.2}, {"celsius": 600, "log10_per_second": {"r²SCAN+rVV10": 9.0, "CCSD(T) on a cluster": 8.6, "HSE06-D3(BJ)": 8.8, "rev-vdW-DF2": 9.3, "RPBE": null, "ωB97M-V on a cluster": 8.9}, "spread_in_decades": 0.7}]}]}, "states": {"about": "All of these are r²SCAN+rVV10's, unless a key names another method. An atom's number is its place in the cell, and a bonded neighbour is any atom within about 1.3 times the sum of the covalent radii, which at a saddle can be a mere contact. Energies count from the surface before the step, with any arriving gas far away. An imaginary wavenumber is from DFT's curvature along a direction that the optimiser's model gave, so its size is roughly a lower limit. Stiff vibrations are the harmonic ones above 1300 cm⁻¹, of the atoms around the reacting bonds alone. A slab's gap and edges are those of the whole thin slab at its k-points, surface states and underside included, so they aren't the material's own. Where a molecule has no bound empty level, its LUMO is a state of its box. The dipole is the whole cell's, and is positive where its positive end is on top. Bader's charges are from VASP's smooth valence density, in basins that critic2 found, and in tests lay up to 0.23 e from those of our DFT code (about 6% of Si's, and 10% of H's). ", "in_order": [{"state": "the surface before the step", "is": "a minimum", "lengths_Å": {"Si81–O78": 1.62}, "stiff_vibrations_per_cm": [3529], "bonded_neighbours_Å": {"O78": "Si81 1.62, Si54 1.62", "Si81": "F112 1.59, O78 1.62, O57 1.62, N85 1.69"}, "bader_charges_e": {"O78": -1.63, "Si81": 3.23}, "gap_eV": {"r²SCAN+rVV10": 5.99, "HSE06-D3(BJ)": 6.91}, "band_edges_from_the_vacuum_eV": {"r²SCAN+rVV10": {"highest_filled": -7.45, "lowest_empty": -1.46}, "HSE06-D3(BJ)": {"highest_filled": -8.25, "lowest_empty": -1.34}}, "dipole_e_Å": 0.03, "angles_deg": {"Si81–O78–Si54": 139}}, {"state": "the first arriving gas", "is": "a molecule of HF", "lengths_Å": {"F113–H114": 0.92}, "stiff_vibrations_per_cm": [4055], "bonded_neighbours_Å": {"F113": "H114 0.92", "H114": "F113 0.92"}, "bader_charges_e": {"F113": -0.77, "H114": 0.77}, "homo_lumo_gap_eV": {"r²SCAN+rVV10": 9.72, "HSE06-D3(BJ)": 10.73}}, {"state": "the second arriving gas", "is": "a molecule of H₂O", "lengths_Å": {"O115–H116": 0.96}, "stiff_vibrations_per_cm": [1629, 3778, 3882], "bonded_neighbours_Å": {"O115": "H116 0.96, H117 0.96", "H116": "O115 0.96"}, "bader_charges_e": {"O115": -1.25, "H116": 0.62}, "homo_lumo_gap_eV": {"r²SCAN+rVV10": 7.19, "HSE06-D3(BJ)": 7.95}}, {"state": "the adsorbed complex", "is": "a minimum off the path, the lowest that was found with the gas whole, which may lie at another site", "energy_eV": -1.37, "lengths_Å": {"O115–H114": 1.43, "F113–H114": 1.01, "O115–H116": 0.97, "H117–O105": 1.8, "F113–H103": 1.86}, "stiff_vibrations_per_cm": [1654, 2496, 3447, 3457, 3740], "bonded_neighbours_Å": {"H103": "O99 0.97", "O105": "H108 0.96, Si82 1.63", "F113": "H114 1.01", "H114": "F113 1.01", "O115": "H116 0.97, H117 0.98", "H116": "O115 0.97", "H117": "O115 0.98"}, "bader_charges_e": {"H103": 0.68, "O105": -1.48, "F113": -0.83, "H114": 0.77, "O115": -1.32, "H116": 0.67, "H117": 0.7, "sum over the atoms from the gas": -0.02}, "gap_eV": {"r²SCAN+rVV10": 5.85, "HSE06-D3(BJ)": 6.78}, "dipole_e_Å": -0.01}, {"state": "the path's start", "is": "a minimum", "energy_eV": -1.0, "lengths_Å": {"Si81–F113": 3.47, "O115–H114": 1.64, "O78–H116": 1.82, "F113–H114": 0.95, "O115–H116": 0.98, "Si81–O78": 1.64}}, {"state": "saddle 1", "is": "a saddle", "energy_eV": -0.15, "lengths_Å": {"Si81–F113": 1.76, "O115–H114": 1.0, "O78–H116": 1.27, "F113–H114": 1.58, "O115–H116": 1.17, "Si81–O78": 1.74}, "angles_deg": {"H114–F113–Si81": 114, "O78–Si81–F113": 88, "F113–H114–O115": 135, "H116–O115–H114": 92, "O115–H116–O78": 168, "Si81–O78–H116": 105}, "imaginary_wavenumber_per_cm": 230, "stiff_vibrations_per_cm": [1505, 1557, 1784, 2987, 3201, 3514], "bonded_neighbours_Å": {"O78": "Si54 1.66, Si81 1.74", "Si81": "F112 1.66, F113 1.76, O57 1.69, O78 1.74, N85 1.71", "F113": "Si81 1.76", "H114": "O115 1.00", "O115": "H114 1.00, H117 1.01, H116 1.17", "H116": "O115 1.17"}, "bader_charges_e": {"O78": -1.57, "Si81": 3.24, "F113": -0.85, "H114": 0.73, "O115": -1.36, "H116": 0.65}, "gap_eV": {"r²SCAN+rVV10": 5.49, "HSE06-D3(BJ)": 6.32}, "dipole_e_Å": 0.18}, {"state": "intermediate 1", "is": "a minimum", "energy_eV": -0.2, "lengths_Å": {"Si81–F113": 1.71, "O115–H114": 0.97, "O78–H116": 1.04, "F113–H114": 1.78, "O115–H116": 1.55, "Si81–O78": 1.81}}, {"state": "saddle 2", "is": "a saddle", "energy_eV": -0.11, "lengths_Å": {"Si81–F113": 1.71, "O115–H114": 0.97, "O78–H116": 0.98, "F113–H114": 1.81, "O115–H116": 2.44, "Si81–O78": 1.86}, "angles_deg": {"H114–F113–Si81": 133, "O78–Si81–F113": 80, "F113–H114–O115": 145, "H116–O115–H114": 66, "O115–H116–O78": 133, "Si81–O78–H116": 102}, "stiff_vibrations_per_cm": [1645, 3502, 3537, 3582, 3700], "bonded_neighbours_Å": {"O78": "H116 0.98, Si54 1.71, Si81 1.86", "Si81": "F112 1.64, F113 1.71, O57 1.68, O78 1.86, N85 1.70", "F113": "Si81 1.71", "H114": "O115 0.97", "O115": "H114 0.97, H117 0.97", "H116": "O78 0.98"}, "bader_charges_e": {"O78": -1.55, "Si81": 3.24, "F113": -0.85, "H114": 0.69, "O115": -1.34, "H116": 0.72}, "gap_eV": {"r²SCAN+rVV10": 5.68, "HSE06-D3(BJ)": 6.64}, "dipole_e_Å": -0.17}, {"state": "the path's end", "is": "a minimum", "energy_eV": -0.58, "lengths_Å": {"Si81–F113": 1.59, "O115–H114": 0.96, "O78–H116": 0.97, "F113–H114": 1.99, "O115–H116": 4.22, "Si81–O78": 2.74}, "stiff_vibrations_per_cm": [1668, 3477, 3548, 3735, 3794], "bonded_neighbours_Å": {"O78": "H116 0.97, Si54 1.62", "Si81": "F113 1.59, F112 1.59, O57 1.62, N85 1.69", "F113": "Si81 1.59", "H114": "O115 0.96", "O115": "H114 0.96, H117 0.98", "H116": "O78 0.97"}, "bader_charges_e": {"O78": -1.5, "Si81": 3.23, "F113": -0.85, "H114": 0.67, "O115": -1.32, "H116": 0.69}, "gap_eV": {"r²SCAN+rVV10": 6.0, "HSE06-D3(BJ)": 6.95}, "dipole_e_Å": -0.15}, {"state": "the surface after the step", "is": "a minimum", "lengths_Å": {"Si81–F113": 1.58, "O78–H116": 0.96, "Si81–O78": 2.78}, "stiff_vibrations_per_cm": [3482, 3749], "bonded_neighbours_Å": {"O78": "H116 0.96, Si54 1.61", "Si81": "F113 1.58, F112 1.59, O57 1.62, N85 1.70", "F113": "Si81 1.58", "H116": "O78 0.96"}, "bader_charges_e": {"O78": -1.5, "Si81": 3.23, "F113": -0.84, "H116": 0.69}, "gap_eV": {"r²SCAN+rVV10": 6.08, "HSE06-D3(BJ)": 7.01}, "band_edges_from_the_vacuum_eV": {"r²SCAN+rVV10": {"highest_filled": -7.6, "lowest_empty": -1.53}, "HSE06-D3(BJ)": {"highest_filled": -8.43, "lowest_empty": -1.41}}, "dipole_e_Å": -0.03}, {"state": "the leaving gas", "is": "a molecule of H₂O", "lengths_Å": {"O115–H114": 0.96}, "stiff_vibrations_per_cm": [1636, 3782, 3887], "bonded_neighbours_Å": {"H114": "O115 0.96", "O115": "H114 0.96, H117 0.96"}, "bader_charges_e": {"H114": 0.62, "O115": -1.24}, "homo_lumo_gap_eV": {"r²SCAN+rVV10": 7.19, "HSE06-D3(BJ)": 7.95}}]}, "structures": {"about": "Positions in Å of the reacting groups and the atoms that hold them, with the vacuum along +z. The minima and saddles are r²SCAN+rVV10's. The slab is periodic in its plane, so two bonded atoms may be printed a cell apart.", "the path's start": "Si54 4.58 0.39 11.32; O57 7.35 -1.52 11.55; O78 5.75 0.34 12.46; Si81 7.17 -0.43 12.72; N85 8.44 0.64 12.95; F112 6.91 -1.23 14.08; F113 7.52 1.45 15.62; H114 6.59 1.23 15.56; O115 5.07 0.77 15.14; H116 5.22 0.61 14.18; H117 4.86 -0.12 15.46", "saddle 1": "Si54 4.64 0.36 11.37; O57 7.47 -1.28 11.58; O78 5.74 0.25 12.61; Si81 7.25 -0.50 13.06; N85 8.60 0.56 13.00; F112 6.93 -1.95 13.80; F113 6.99 0.13 14.69; H114 5.48 0.05 15.17; O115 4.60 0.25 14.75; H116 5.08 0.36 13.69; H117 4.04 -0.58 14.63", "saddle 2": "Si54 4.60 0.37 11.34; O57 7.43 -1.34 11.65; O78 5.84 0.34 12.52; Si81 7.37 -0.53 13.12; N85 8.70 0.52 13.02; F112 7.29 -1.93 13.97; F113 6.87 0.22 14.57; H114 5.27 0.32 15.43; O115 4.31 0.44 15.32; H116 5.60 0.89 13.29; H117 3.99 -0.37 14.87", "the path's end": "Si54 4.73 0.55 11.37; O57 7.59 -1.64 12.00; O78 6.00 0.89 12.31; Si81 7.86 -0.82 13.37; N85 8.67 0.64 13.11; F112 8.69 -1.68 14.42; F113 6.50 -0.74 14.21; H114 5.18 0.34 15.22; O115 4.24 0.36 15.43; H116 6.53 1.69 12.15; H117 3.89 -0.43 14.99"}, "run_times": ["relaxations with the learned potential PET-MAD and D3(BJ) (112 atoms): 58 s on 8 vCPUs (Intel Xeon).", "search for the lowest product with the learned potential PET-MAD and D3(BJ), 2 runs (114 to 117 atoms): 500 to 576 s each on 16 vCPUs (AMD EPYC).", "search for the step's paths with the learned potential PET-MAD and D3(BJ) (117 atoms): 5,016 s on 16 vCPUs (AMD EPYC).", "starts for a second search with the learned potential PET-MAD and D3(BJ) (117 atoms): 530 s on 8 vCPUs (AMD EPYC).", "searches for saddles and their ends with a learned potential, and not DFT (117 atoms): 132 s on one shared H100.", "single points on a second search's paths with the learned potential PET-MAD and D3(BJ) (117 atoms): 279 s on 4 vCPUs (AMD EPYC).", "first guesses at the step's saddles with the learned potential PET-MAD and D3(BJ) (114 atoms): 561 s on 16 vCPUs (AMD EPYC).", "relaxations with a learned potential, and not DFT (114 atoms): 61 s on one shared H100.", "checks of the proposed structures with the learned potential PET-MAD and D3(BJ) (114 atoms): 24 s on 8 vCPUs (Intel Xeon).", "search for adsorbed complexes with the learned potential PET-MAD and D3(BJ), 2 runs (117 atoms): 1,176 to 1,293 s each on 16 vCPUs (AMD EPYC).", "single points of a molecule or a capped cluster in HSE06-D3(BJ), ωB97M-V, r²SCAN+rVV10, in a triple-zeta basis, in PySCF, 9 runs (2 to 17 atoms): 8 to 162 s each on 8 vCPUs (AMD EPYC, Intel Xeon).", "CCSD(T) of a molecule or a capped cluster in a triple-zeta basis, with MP2 in a quadruple-zeta one, in PySCF, 4 runs (2 to 12 atoms): 6 to 96 s each on 8 vCPUs (AMD EPYC).", "CCSD(T) of a molecule or a capped cluster in a triple-zeta basis, with MP2 in a quadruple-zeta one, in PySCF, 5 runs (14 to 17 atoms): 182 to 483 s each on 16 vCPUs (AMD EPYC)."]}